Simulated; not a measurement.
{"formula": "Co6AlGe", "space_group": "P4/mmm", "property": "plasma frequency and Fermi velocity", "method": {"name": "r²SCAN", "program": "The DFT code and BoltzTraP2 26.3.1", "known_error": "In our tests on 28 metals, its plasma frequencies missed the measured ones by 13% in the median and were mostly too high, most of all in the magnets Fe and FeSn, at 1.7 and 2.6 times the measured."}, "notes": ["BoltzTraP2 interpolated the bands from 500 irreducible k-points. The sums over the Fermi surface are at 300 K, without spin–orbit coupling. The plasma frequency is Drude's, unscreened. All electrons are taken to have one mean free path λ, which isn't calculated. Correlations that make electrons heavier are left out.", "These are the figures of the magnetic order that is given, and can change much with that order.", "The remaining notes are on the crystal's structure and ground state.", "r²SCAN puts the magnetic metals Cr, Fe and Co too low in energy beside many of their compounds, so one that has been made can seem unstable, most of all where that element is among its competing phases.", "r²SCAN can give a metal moments that are too large, or that the real one lacks, and can choose the wrong order."], "values": {"plasma_frequency_eV": 5.22, "rms_fermi_velocity_1e5_m_per_s": 4.3, "resistivity_times_mean_free_path_1e-16_ohm_m2": 9.34, "lowest_plasma_frequency_eV": 5.18, "highest_plasma_frequency_eV": 5.23, "resistivity_times_mean_free_path_along_best_axis_1e-16_ohm_m2": 9.07, "resistivity_times_mean_free_path_along_worst_axis_1e-16_ohm_m2": 9.92, "spin_polarisation_of_current_percent": 64}, "structure": {"cell": {"a": 3.583, "c": 7.208}, "sites": [["Co", "1a", 0, 0, 0], ["Co", "1b", 0, 0, 0.5], ["Co", "4i", 0, 0.5, 0.2513], ["Al", "1c", 0.5, 0.5, 0], ["Ge", "1d", 0.5, 0.5, 0.5]], "relaxed_in": "r²SCAN", "starting_structure": "a guess, made by putting other elements into another crystal's structure, and relaxing or resizing it with learned potentials"}, "ground_state": {"method": "r²SCAN", "program": "dft", "energy_above_hull_meV_per_atom": 111, "magnetic_order": "ferromagnetic"}, "notes_on_the_results": {"notes": ["The plasma frequency is 5.23 eV in the ab plane and 5.18 along c, with a root mean square of 5.22.", "The resistivity times λ is 9.07 × 10⁻¹⁶ Ω m² in the ab plane and 9.92 along c, with a harmonic mean of 9.34.", "The mean plasma frequency is 4.72 eV for the majority spin and 2.21 eV for the minority spin, which add in squares. In these sums the two spins have 0.22 and 0.43 states per eV and atom, with root-mean-square velocities of 6.74 and 2.24 × 10⁵ m/s. With one relaxation time, the current's spin polarisation is 64%, in favour of the majority spin."]}, "run_times": {"this_property": ["r²SCAN single point with band energies, 5 runs (8 atoms, 968 k-points, spin-polarised): from 15 s (bands at 216 k-points) to 26 s (bands at 320 k-points) on 16 vCPUs (AMD EPYC), summing to 1.7 min.", "BoltzTraP2, band interpolation and Boltzmann transport, 3 runs (8 atoms, 15 bands): from 18 s (90 irreducible k-points) to 30 s (216 irreducible k-points) on 4 vCPUs (AMD EPYC), summing to 68 s.", "Together these used 31 vCPU-minutes."]}}